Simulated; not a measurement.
{"formula": "TiOBr", "space_group": "Pmmn", "property": "electric field gradients and quadrupole couplings", "method": {"name": "r²SCAN+U+rVV10 (U = 1.4 eV on Ti)", "program": "dft", "known_error": "In our tests on 74 crystals, none a known magnet or with a U, 83 quadrupole couplings lay typically 10% from the measured ones, but small ones can be far off, and in four salts with nearly degenerate d orbitals Fe's Mössbauer splittings were mostly 1.6 to 3 times too large."}, "notes": ["The gradients are for atoms at rest. Vzz is the tensor's principal value of largest size. A coupling is the size of eQVzz/h, for the isotope's tabulated quadrupole moment Q (Stone, IAEA, INDC(NDS)-0833, 2021).", "The gradients are those of the magnetic state, whose order, uneven filling of the orbitals or slight distortion can give a site a gradient or an asymmetry that the structure's symmetry forbids. Where it makes a site's atoms differ, the largest is given. An NQR line leaves out the hyperfine field of that order, which would split it.", "The remaining notes are on the crystal's structure and ground state.", "r²SCAN+U+rVV10 can choose the wrong magnetic order, or give one to a crystal that really has none.", "A U can give moments to a compound with one d electron that really has none, as it does the metal SrVO₃, and VO₂, whose ions really pair."], "caution": "The crystal's structure or ground state is in some doubt; see the notes after the results.", "values": {"sites": {"Ti": {"Vzz_1e21_V_per_m2": -1.56, "asymmetry": 0.46, "isotope": "49Ti", "quadrupole_coupling_size_MHz": 9.3, "highest_NQR_line_MHz": 1.95}, "O": {"Vzz_1e21_V_per_m2": -1.91, "asymmetry": 0.45, "isotope": "17O", "quadrupole_coupling_size_MHz": 1.18, "highest_NQR_line_MHz": 0.342}, "Br": {"Vzz_1e21_V_per_m2": -9.69, "asymmetry": 0.2, "Vzz_axis": "along b", "isotope": "79Br", "quadrupole_coupling_size_MHz": 72.3, "highest_NQR_line_MHz": 36.4}}}, "structure": {"origin_choice": 2, "cell": {"a": 3.522, "b": 3.777, "c": 8.504}, "sites": [["Ti", "2a", 0.25, 0.25, 0.1107], ["O", "2b", 0.25, 0.75, 0.0495], ["Br", "2b", 0.25, 0.75, 0.6705]], "relaxed_in": "r²SCAN+U+rVV10 (U = 1.4 eV on Ti)", "starting_structure": "a measured one from the Crystallography Open Database"}, "ground_state": {"method": "r²SCAN+U+rVV10", "program": "dft", "energy_above_hull_meV_per_atom": 0, "magnetic_order": "antiferromagnetic"}, "notes_on_the_results": {"notes": ["By Löwdin's projections, Br's p orbital along the axis of Vzz holds 1.87 electrons, and the two across it 1.77 each on average. These counts move charge from anions to cations, so they compare only between sites with like neighbours, and to about 0.03 electron. In our tests an imbalance of under 0.2 electron followed the gradient poorly.", "The remaining notes are on the crystal's structure and ground state.", "The crystal's relaxation began in space group P2_1/m with 12 atoms in the primitive cell, and ended within 0.03 Å of the higher symmetry of space group Pmmn.", "The electrons with a U may settle in several states, and this is the lowest that a search found in this cell."]}, "run_times": {"this_property": ["r²SCAN+U+rVV10 single point with electric field gradients (12 atoms, 168 k-points, spin-polarised): 24 s on 16 vCPUs (AMD EPYC).", "r²SCAN+U+rVV10 single point (12 atoms, 168 k-points, spin-polarised): 31 s on 16 vCPUs (AMD EPYC).", "Together these used 15 vCPU-minutes."]}}